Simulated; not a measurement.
{"formula": "Nb4WMo5", "space_group": "P4/mmm", "property": "optical response and colour of a metal", "method": {"name": "r²SCAN", "program": "dft", "known_error": "In our tests on 21 metals, its reflectance near 633 nm missed the measured one by 4 percentage points in the median, but by 19 to 28 in copper, TiN and AuAl₂, and in an earlier test by 38 in VN."}, "notes": ["The spectrum is that of independent particles, without local fields or spin–orbit coupling. The free electrons' damping isn't calculated, but taken as 0.1 eV. The transitions between bands are smeared by 0.1 eV, and their lifetimes, which would smooth peaks and dips, are left out.", "A reflectance is a flat surface's at normal incidence, and the colour is that of its mirror reflection in daylight. They and ε are means over polarisations. The film is free-standing and has that mean ε, and the sunlight is AM1.5G. The sphere is far smaller than the wavelength, and a value for a range is a mean over photon energy.", "The lowest plasmon is taken as the first energy at which ε₁ rises through zero with an ε₂ under 2, or under 5 if that zero is sharp. The strongest peak of energy loss can lie far higher. Over 8 eV ε₁ often grazes zero, so the plasmon can be many eV wide, and another zero could have counted. Its energy hasn't been tested against measurement."], "structure": {"cell": {"a": 3.205, "c": 16.051}, "sites": [["Nb", "2g", 0, 0, 0.1986], ["Nb", "2g", 0, 0, 0.3994], ["W", "1a", 0, 0, 0], ["Mo", "1d", 0.5, 0.5, 0.5], ["Mo", "2h", 0.5, 0.5, 0.0968], ["Mo", "2h", 0.5, 0.5, 0.2984]], "relaxed_in": "r²SCAN", "starting_structure": "a calculated one from the Alexandria database"}, "values": {"unscreened_plasma_energy_of_free_electrons_eV": 7.61, "least_unscreened_plasma_energy_over_polarisations_eV": 7.03, "polarisation_of_plasmon_and_onset": "across c", "lowest_plasmon_eV": 11.17, "interband_onset_eV": null, "reflectance_percent": {"450 nm": 57, "550 nm": 55, "633 nm": 58, "650 nm": 60}, "permittivity_at_633_nm": {"ε1": -3.4, "ε2": 22}, "interband_ε2": {"0.5 eV": 43, "0.75 eV": 34, "1 eV": 31, "1.25 eV": 34, "1.5 eV": 30, "2 eV": 21, "3 eV": 21, "5 eV": 21}, "plasmonic_quality_−ε1/ε2_at_633_nm": 0.15, "colour_CIELAB": {"L*": 79, "a*": 2, "b*": -1, "C*": 2}, "sunlight_absorbed_by_an_opaque_piece_percent": 33, "daylight_through_a_10_nm_film_percent": 19, "width_of_hyperbolic_range_eV": 0.0, "absorption_of_a_small_sphere_in_water_um2_per_um3": {"400 to 700 nm": 11, "700 to 1350 nm": 3.8}, "mean_interband_ε2_from_800_to_2500_nm": 34}, "ground_state": {"method": "r²SCAN", "program": "dft", "energy_above_hull_meV_per_atom": 9, "magnetic_order": "none"}, "notes_on_the_results": {"notes": ["The free electrons' plasma energy is 7.61 eV (7.9 across c and 7.0 along c). The plasmon is given for light polarised across c, where the crystal conducts best. That polarisation's ε₁ first rises through zero at 2.17 eV, but with an ε₂ of 22 that is too damped to count as a plasmon. The lowest zero that is sharp, or has little loss, is the plasmon at 11.17 eV.", "Up to 8 eV, the mean ε₂ of the transitions between bands has a local peak of 25 at 4.1 eV. For light polarised across c, the ε₂ of the transitions between bands is already over 1 at 0.3 eV, the lowest energy that is looked at, so no onset is given. A clear window, in which it stays under 1 just above the plasmon, is looked for only where the plasmon lies under 5 eV.", "The absorption of a small sphere of it in water has no strong, clear peak between 0.5 and 5 eV, but rises to 24 μm² per μm³ by 5 eV. The sphere's plasmon needs ε₁ near −3.5 and a small ε₂.", "From 2.51 eV to 2.70 eV, ε₁ is negative for one polarisation and positive for another, and that is the widest of several such stretches. But to count as hyperbolic it has to be larger in size than ε₂ in both, and no such range is 0.05 eV wide. Within that stretch it comes nearest at 2.65 eV, where ε is 0.50 + 24i across c and −0.46 + 24i along c."]}, "run_times": {"this_property": ["r²SCAN single point with independent-particle optics (10 atoms, 392 k-points, 170 bands, k·p interpolation between the k-points): 3.5 min on 4 vCPUs (AMD EPYC)."]}}